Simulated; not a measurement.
{"formula": "MgMnBr4", "space_group": "P2/m", "property": "magnetic ground state among collinear orders", "method": {"name": "r²SCAN+U+rVV10 (U = 1.7 eV on Mn)", "program": "dft", "known_error": "On oxides and halides with a U in our tests, it told rightly whether a magnet has a net moment or is an antiferromagnet in 158 of 184, missed measured ordered moments by 0.3 μB on average, and gave an order to 10 of 11 that really have none. Its competing phases and elements may have used any of our builds. Put on one zero, their energies agreed within 0.13 meV per atom in nine of ten, but about one magnetic run in fifty ended in another state."}, "notes": ["The moments are spins alone, and a site's is that within a sphere whose radius is about 0.4 of its atom's shortest bond.", "A label such as Br1 counts that element's sites, in the structure's order.", "In our tests on five chlorides and bromides, the gap in r²SCAN with a U was up to 1.5 eV too narrow."], "caution": "Some of these results are doubtful; see the notes after them.", "structure": {"cell": {"a": 6.66, "b": 3.844, "c": 6.255, "beta": 90}, "sites": [["Mg", "1a", 0, 0, 0], ["Mn", "1e", 0.5, 0.5, 0], ["Br", "2m", 0.3311, 0, 0.242], ["Br", "2n", 0.1643, 0.5, 0.7596]], "relaxed_in": "r²SCAN+U+rVV10 (U = 1.7 eV on Mn)", "starting_structure": "a calculated one from the Alexandria database"}, "values": {"magnetic_order": "antiferromagnetic", "kind_of_order_is_decided_in_this_method": true, "net_moment_μB_per_formula_unit": 0.0, "site_moments_μB": {"Mn": [4.56, -4.56], "Br1": [0.04, -0.04]}, "list_of_orders": [{"order": "the ground state's order (spins opposed in none of the Mn–Mn pairs at 3.84 Å, all at 6.26 Å and all at 6.66 Å)", "energy_meV_per_magnetic_atom": -1.2}, {"order": "spins opposed in none of the Mn–Mn pairs at 3.84 Å, none at 6.26 Å and all at 6.66 Å", "energy_meV_per_magnetic_atom": -1.2}, {"order": "spins opposed in none of the Mn–Mn pairs at 3.84 Å, all at 6.26 Å and none at 6.66 Å", "energy_meV_per_magnetic_atom": -0.4}, {"order": "parallel spins", "energy_meV_per_magnetic_atom": 0}, {"order": "spins opposed in all of the Mn–Mn pairs at 3.84 Å, all at 6.26 Å and none at 6.66 Å", "energy_meV_per_magnetic_atom": 0.1}]}, "ground_state": {"method": "r²SCAN+U+rVV10", "program": "dft", "energy_above_hull_meV_per_atom": 0}, "notes_on_the_results": {"notes": ["By their coarse meshes of k-points, the list's energies can be several meV off.", "Spins are parallel out to 3.84 Å, and opposed in all of the Mn–Mn pairs at 6.26 Å and in all at 6.66 Å. The spins form alternating (101) layers, 4.6 Å apart.", "This is the lowest state found from 12 collinear starts. The list's distances and energies, per Mn, are from rougher runs with fewer k-points, on the structure relaxed from parallel spins. With the full k-points, and relaxed only where that promised a gain, this state lies 1.2 meV per Mn below parallel spins. Relaxing this order promised next to no gain, so its structure is the one to which the parallel start relaxed. The list leaves out further states, from +0.1 up."]}}